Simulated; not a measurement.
{"material": "amorphous Sb₂₂Te₆₅Se₁₃", "nominal_atomic_percent": {"Sb": 22.0, "Se": 13.0, "Te": 65.0}, "how_its_cells_were_made": "A learned potential (a NEP) cooled 6 melts of about 100 atoms (starting temperature 1200 K) at 0.7 to 2.1 K/ps, under 0.3 GPa, and another, PET-MAD, annealed them. VASP, in r²SCAN+rVV10 without spin, then relaxed each glass's atoms and volume at 0 K. The melts were cooled under a load, which was chosen to bring six trial glasses near their measured densities. So fast a quench leaves more disorder than a real glass has, and the composition may really crystallise or unmix.", "cell": "Number 3 of 6. One cell's values scatter about the glass's.", "atoms_in_the_cell": {"Sb": 22, "Se": 13, "Te": 65}, "structure": {"method": "A learned potential's quench, last relaxed in r²SCAN+rVV10 by our DFT code.", "cubic_cell_side_angstrom": 15.088, "positions_angstrom": {"Sb": [[7.75, 7.86, 14.7], [7.24, 5.68, 10.41], [14.51, 1.98, 13.39], [4.98, 2.7, 3.6], [8.0, 1.95, 10.99], [1.01, 7.0, 0.05], [13.27, 13.5, 3.97], [8.62, 13.36, 9.1], [5.63, 14.1, 4.98], [13.2, 13.26, 11.54], [9.34, 12.17, 4.33], [14.7, 9.17, 6.76], [6.87, 4.07, 14.71], [1.95, 14.5, 10.92], [10.51, 0.58, 12.8], [7.99, 2.08, 6.78], [8.46, 9.45, 10.7], [11.1, 12.56, 0.67], [5.23, 10.64, 13.53], [11.83, 5.75, 7.91], [12.37, 9.81, 3.43], [1.33, 0.15, 5.31]], "Se": [[14.58, 0.44, 10.97], [1.77, 9.04, 8.18], [7.21, 10.28, 0.25], [8.94, 5.52, 12.47], [8.72, 3.78, 9.24], [2.42, 8.94, 14.01], [12.48, 14.57, 14.12], [13.45, 11.86, 1.65], [12.11, 11.65, 5.42], [10.05, 10.39, 2.28], [8.61, 7.48, 9.04], [3.95, 5.46, 9.19], [3.73, 0.15, 3.57]], "Te": [[10.96, 8.1, 5.37], [15.06, 0.69, 2.4], [1.52, 3.17, 1.86], [7.37, 8.21, 4.43], [1.04, 12.23, 4.36], [13.71, 14.95, 6.65], [5.51, 9.81, 9.16], [14.7, 6.12, 12.8], [10.77, 14.7, 3.05], [10.01, 7.93, 12.86], [10.51, 6.32, 1.89], [3.86, 11.4, 10.7], [13.06, 9.31, 9.88], [12.45, 3.07, 8.55], [10.87, 14.99, 10.0], [8.73, 13.25, 13.54], [8.96, 2.15, 0.17], [6.68, 12.33, 3.08], [6.48, 0.31, 9.3], [3.12, 5.05, 0.07], [12.17, 6.63, 10.52], [14.79, 11.92, 9.47], [10.59, 10.72, 9.15], [3.51, 12.02, 6.04], [4.67, 8.9, 4.5], [1.18, 6.18, 3.49], [9.26, 3.9, 3.07], [0.53, 11.85, 12.3], [13.99, 4.14, 0.66], [14.53, 6.26, 6.95], [7.08, 15.05, 0.13], [2.42, 10.24, 1.11], [7.42, 1.25, 3.99], [2.94, 0.59, 13.29], [0.82, 2.86, 8.49], [12.61, 1.99, 2.04], [2.94, 14.31, 7.54], [5.05, 2.12, 0.72], [13.52, 5.86, 4.37], [5.76, 3.22, 12.15], [6.04, 8.04, 12.4], [1.09, 3.87, 11.99], [8.86, 9.79, 6.27], [11.24, 4.62, 14.79], [6.38, 12.61, 11.88], [12.32, 2.15, 5.92], [3.06, 1.95, 9.93], [12.17, 3.03, 12.21], [3.24, 7.02, 11.03], [6.3, 11.78, 7.41], [4.04, 7.12, 6.89], [6.38, 5.68, 6.27], [1.06, 9.0, 4.3], [6.58, 5.23, 2.73], [4.06, 6.87, 2.21], [3.72, 13.47, 14.72], [12.87, 7.9, 1.0], [13.63, 9.36, 13.81], [0.61, 7.6, 10.12], [9.47, 4.44, 5.8], [1.13, 12.58, 0.31], [11.31, 10.8, 13.33], [9.48, 14.24, 6.6], [1.58, 2.99, 5.88], [5.27, 3.13, 6.87]]}}, "density": {"method": "The volume that VASP's r²SCAN+rVV10 gave after the learned potential's quench.", "known_error": "It was about 4% under the measured density in 32 chalcogenide glasses and films.", "g_per_cm3": 5.8}, "thermal_conductivity": {"method": "Calculated by the harmonic theory of Allen and Feldman, in r²SCAN+rVV10 without spin, by our plane-wave PAW DFT code. That relaxed the cell's atoms again at its volume, to 0.003 eV/Å, and found its force constants by perturbation theory, at 300 eV and Γ. They were interpolated to 4×4×4 wavevectors. The long-ranged forces of the Born charges are left out in this cell, where the filled and empty levels at that k-point, which may be a defect's, lie within 0.5 eV, and the levels there are smeared by 0.05 eV. A mode's diffusivity sums its couplings to the others by the heat flux, and we gave that sum's delta function a Gaussian's standard deviation of 0.27 meV, which is four spacings of the lower half of the modes. The modes have Bose–Einstein statistics, and the structure is frozen at every temperature. Anharmonicity, the long free paths of sound waves, any electrons' heat and a film's interfaces are left out.", "known_error": "It usually reads low, and it failed its check on changes. For about 35 chalcogenide glasses and films at room temperature, it gave a median of about 0.75 of the measured value, and 0.6 to 1.15 for eight in ten. Most bulk selenides read about 0.7, as did Ge₂Sb₂Te₅, the best-measured film, while one laboratory's films and two Te-rich glasses mostly read high. It followed the changes among bulk Ge–Ga–Se glasses, but among like tellurides it did worse than assuming none. Other temperatures are unchecked, and many such glasses soften or crystallise below 600 K.", "at_300_k_w_per_m_k": 0.169, "along_x_y_and_z_at_300_k_w_per_m_k": [0.175, 0.175, 0.156], "by_temperature_w_per_m_k": {"100 K": 0.158, "150 K": 0.165, "200 K": 0.167, "250 K": 0.168, "300 K": 0.169, "400 K": 0.17, "500 K": 0.17, "600 K": 0.17}}, "notes_on_the_results": {"remarks": ["1 of the 6 melts showed Bragg peaks at first, and ended amorphous only when cooled again, faster."]}, "run_times": ["r²SCAN+rVV10 relaxation, perturbation theory and Allen–Feldman sums in our DFT code (100 atoms): 3,819 s on 16 vCPUs (AMD EPYC)."]}